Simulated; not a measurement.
{"formula": "SrCr2SnO6", "space_group": "R3", "property": "effective masses", "method": {"name": "r²SCAN+U without spin–orbit coupling or phonons, as the bare bands' conductivity masses, averaged over each edge's carriers at 300 K", "program": "The DFT code and BoltzTraP2 26.3.1"}, "notes": ["A carrier's mass is the harmonic mean over directions.", "The distance to the next band is the least at one k-point, among the states within 0.1 eV of the edge.", "The moments are held in their order, which a real crystal may have lost at 300 K. Another order, even of nearly the same energy, can halve or double a heavy mass.", "These masses can depend strongly on the U, and with the same U two codes differed by a quarter in one of our tests. Real carriers in such a crystal may hop as small polarons, which are left out.", "The remaining notes are on the crystal's structure and ground state.", "In our tests on oxides, the gap in r²SCAN with a U missed measured ones by 0.5 eV on average, and was about as often too wide as too narrow.", "r²SCAN+U can choose the wrong magnetic order, or give one to a crystal that really has none."], "caution": "Some of these results are doubtful; see the notes after them.", "values": {"electron_mass_mₑ": 0.7, "electron_masses_by_direction_mₑ": {"in the ab plane": 0.71, "along c": 0.7}, "electron_density_of_states_mass_mₑ": 0.66, "effective_density_of_conduction_states_at_300_K_per_cm3": 1.3e+19, "distance_to_the_next_conduction_band_of_its_spin_eV": 0.51, "hole_mass_mₑ": 11, "hole_masses_by_direction_mₑ": {"in the ab plane": 8.2, "along c": 49}, "hole_density_of_states_mass_mₑ": 16, "effective_density_of_valence_states_at_300_K_per_cm3": 1.6e+21, "distance_to_the_next_valence_band_of_its_spin_eV": 0.11}, "structure": {"cell": {"a": 5.349, "c": 13.913}, "sites": [["Sr", "3a", 0, 0, 0], ["Cr", "3a", 0, 0, 0.2347], ["Cr", "3a", 0, 0, 0.7384], ["Sn", "3a", 0, 0, 0.5318], ["O", "9b", 0.0336, 0.3331, 0.8151], ["O", "9b", 0.1134, 0.7613, 0.3072]], "relaxed_in": "r²SCAN+U (U = 1 eV on Cr)", "starting_structure": "a calculated one from the Alexandria database"}, "ground_state": {"method": "r²SCAN+U", "program": "dft", "energy_above_hull_meV_per_atom": 97, "magnetic_order": "antiferromagnetic"}, "notes_on_the_results": {"notes": ["The magnetic cell is twice as large as the crystal's primitive cell. That folds the bands, so the next band can be the same one, brought from another wavevector."], "on_the_method": {"known_error": "We have no test on magnets or on bands as narrow as its holes', whose masses depend strongly on the functional and the U, and whose real carriers often hop as small polarons."}}, "run_times": {"this_property": ["r²SCAN+U single point with band energies, 5 runs (20 atoms, 196 k-points, spin-polarised): from 24 s (bands at 67 k-points) to 93 s (bands at 320 k-points) on 16 vCPUs (AMD EPYC), summing to 4.8 min.", "BoltzTraP2, band interpolation and Boltzmann transport (20 atoms, 10 bands, 342 irreducible k-points): 8 s on 4 vCPUs (AMD EPYC).", "Together these used 77 vCPU-minutes."]}}